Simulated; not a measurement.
{"formula": "K3Ac3US8", "space_group": "R-3m", "property": "electric field gradients and quadrupole couplings", "method": {"name": "r²SCAN+rVV10", "program": "dft", "known_error": "In our tests on 74 crystals, none a known magnet or with a U, 83 quadrupole couplings lay typically 10% from the measured ones, but small ones can be far off, and in four salts with nearly degenerate d orbitals Fe's Mössbauer splittings were mostly 1.6 to 3 times too large."}, "notes": ["The gradients are for atoms at rest. Vzz is the tensor's principal value of largest size. A coupling is the size of eQVzz/h, for the isotope's tabulated quadrupole moment Q (Stone, IAEA, INDC(NDS)-0833, 2021). A site's number counts its element's sites in the structure's order.", "Spin–orbit coupling is left out, which can move the gradients at and beside U. In our tests it moved some heavy elements' by next to nothing, and Bi's in Bi₂Se₃ by over half.", "We haven't compared a gradient at Ac with measurement, so the known error doesn't cover it.", "The remaining notes are on the crystal's structure and ground state.", "A partly filled 5f shell has several states in r²SCAN, and a calculation can end in one that is up to 0.1 eV per atom above the lowest, with another gap and another ranking of the magnetic orders.", "The ground state's moments on uranium are the spins alone, without the orbital moments that spin–orbit coupling brings. The real moments on uranium, and their order, may be quite different, or they may vanish.", "r²SCAN puts the filled 5f levels of uranium too high and the empty ones too low, so the real gap may be much wider than r²SCAN's.", "r²SCAN+rVV10 can choose the wrong magnetic order, or give one to a crystal that really has none."], "structure": {"cell": {"a": 8.691, "c": 21.882}, "sites": [["K", "9d", 0.5, 0, 0.5], ["Ac", "9e", 0.5, 0, 0], ["U", "3a", 0, 0, 0], ["S", "6c", 0, 0, 0.2602], ["S", "18h", 0.1538, 0.8462, 0.0675]], "relaxed_in": "r²SCAN+rVV10", "starting_structure": "a calculated one from the Alexandria database"}, "values": {"sites": {"K": {"Vzz_1e21_V_per_m2": -1.02, "asymmetry": 0.52, "isotope": "39K", "quadrupole_coupling_size_MHz": 1.49, "highest_NQR_line_MHz": 0.777}, "Ac": {"Vzz_1e21_V_per_m2": 21.0, "asymmetry": 0.33}, "U": {"Vzz_1e21_V_per_m2": null}, "S1": {"Vzz_1e21_V_per_m2": 0.92, "asymmetry": 0.09, "isotope": "33S", "quadrupole_coupling_size_MHz": 1.55, "highest_NQR_line_MHz": 0.774}, "S2": {"Vzz_1e21_V_per_m2": -0.5, "asymmetry": 0.69, "isotope": "33S", "quadrupole_coupling_size_MHz": 0.844, "highest_NQR_line_MHz": 0.454}}}, "ground_state": {"method": "r²SCAN+rVV10", "program": "dft", "energy_above_hull_meV_per_atom": 54, "magnetic_order": "antiferromagnetic", "kind_of_order_is_decided_in_this_method": false}, "notes_on_the_results": {"notes": ["In 10²¹ V/m², Vzz comes out as +11.1 (asymmetry 0.32) at U. That isn't given as a value, since the f shell may be partly filled, and this calculation can't be relied on for which of its orbitals are filled.", "The gradients are those of the magnetic state, whose order, uneven filling of the orbitals or slight distortion can give a site a gradient or an asymmetry that the structure's symmetry forbids. Where it makes a site's atoms differ, the largest is given. Vzz runs from +20.1 to +21.0 at Ac and from −0.50 to −0.48 at S2. An NQR line leaves out the hyperfine field of that order, which would split it."]}, "run_times": {"this_property": ["r²SCAN+rVV10 single point with electric field gradients, with its SCF unconverged (30 atoms, 60 k-points, spin-polarised): 19 min on 16 vCPUs (Intel Xeon).", "r²SCAN+rVV10 single point with electric field gradients (30 atoms, 60 k-points, spin-polarised): 29 min on 32 vCPUs (Intel Xeon).", "Together these used 21 vCPU-hours."]}}